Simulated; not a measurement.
{"formula": "TaNiPtCu", "space_group": "I-4m2", "property": "plasma frequency and Fermi velocity", "method": {"name": "r²SCAN", "program": "The DFT code and BoltzTraP2 26.3.1", "known_error": "In our tests on 28 metals, its plasma frequencies missed the measured ones by 13% in the median and were mostly too high, most of all in the magnets Fe and FeSn, at 1.7 and 2.6 times the measured."}, "notes": ["BoltzTraP2 interpolated the bands from 301 irreducible k-points. The sums over the Fermi surface are at 300 K, without spin–orbit coupling. The plasma frequency is Drude's, unscreened. All electrons are taken to have one mean free path λ, which isn't calculated. Correlations that make electrons heavier are left out."], "structure": {"cell": {"a": 3.791, "c": 7.579}, "sites": [["Ta", "2a", 0, 0, 0], ["Ni", "2c", 0, 0.5, 0.25], ["Pt", "2d", 0, 0.5, 0.75], ["Cu", "2b", 0, 0, 0.5]], "relaxed_in": "r²SCAN", "starting_structure": "a calculated one from the Alexandria database"}, "values": {"plasma_frequency_eV": 2.29, "rms_fermi_velocity_1e5_m_per_s": 2.38, "resistivity_times_mean_free_path_1e-16_ohm_m2": 32.1, "lowest_plasma_frequency_eV": 1.37, "highest_plasma_frequency_eV": 2.64, "resistivity_times_mean_free_path_along_best_axis_1e-16_ohm_m2": 27.9, "resistivity_times_mean_free_path_along_worst_axis_1e-16_ohm_m2": 46.4}, "ground_state": {"method": "r²SCAN", "program": "dft", "energy_above_hull_meV_per_atom": 22, "magnetic_order": "none"}, "notes_on_the_results": {"notes": ["The plasma frequency is 2.64 eV in the ab plane and 1.37 along c, with a root mean square of 2.29. On their own k-mesh, these sums have 0.48 states per eV and atom at the Fermi level.", "The resistivity times λ is 27.9 × 10⁻¹⁶ Ω m² in the ab plane and 46.4 along c, with a harmonic mean of 32.1."]}, "run_times": {"this_property": ["r²SCAN single point with band energies, 3 runs (4 atoms, 864 k-points): from 13 s (bands at 320 k-points) to 20 s (bands at 301 k-points) on 4 vCPUs (AMD EPYC), summing to 48 s.", "BoltzTraP2, band interpolation and Boltzmann transport, 2 runs (4 atoms, 4 bands): 7 s (163 irreducible k-points) and 7 s (301 irreducible k-points) on 4 vCPUs (AMD EPYC).", "Together these used 4.1 vCPU-minutes."]}}